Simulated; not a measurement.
{"formula": "CeRu2CP", "space_group": "Cmcm", "property": "magnetic moments under pressure", "method": {"name": "r²SCAN, from cells of slightly less and more volume with the shape and atoms relaxed, at 0 K", "program": "dft", "known_error": "In our tests of r²SCAN on three strongly magnetic metals, the net moment's fall with pressure was within 12% of the measured one in two of them, but three times too small in YFe₂, and in 29 crystals whose d ln m/d ln V was 1 or more, another meta-GGA found no magnetic order in half, and typically differed by a factor of two in the rest."}, "notes": ["The remaining notes are on the crystal's structure and ground state.", "r²SCAN leaves the 4f electron of trivalent Ce at the Fermi level, which can make an insulator a metal. A partly filled 4f shell has several states in r²SCAN, and a calculation can end in one that is up to 0.1 eV per atom above the lowest.", "r²SCAN can give a metal moments that are too large, or that the real one lacks, and can choose the wrong order."], "caution": "The crystal's structure or ground state is in some doubt; see the notes after the results.", "values": {"log_moment_slope_with_log_volume": 2.2, "hydrostatic_bulk_modulus_GPa": 186}, "structure": {"cell": {"a": 3.876, "b": 11.026, "c": 7.073}, "sites": [["Ce", "4c", 0, 0.4509, 0.25], ["Ru", "8f", 0, 0.1662, 0.0534], ["C", "4a", 0, 0, 0], ["P", "4c", 0, 0.7281, 0.25]], "relaxed_in": "r²SCAN", "starting_structure": "a calculated one from the Materials Project"}, "ground_state": {"method": "r²SCAN", "program": "dft", "energy_above_hull_meV_per_atom": 0, "magnetic_order": "antiferromagnetic", "kind_of_order_is_decided_in_this_method": false}, "notes_on_the_results": {"notes": ["With 2% less and more volume (steps of 0.02 in ln V), and the shape and atoms relaxed, in the same magnetic order, the pressure changes by +3.91 and −3.53 GPa, which is a bulk modulus of 186 GPa. Each 1% of volume changes a by 0.43%, b by 0.23% and c by 0.34%.", "The integral of the spin density's size, which is 0.17 μB per atom, changes by −4.61% when squeezed and by +4.20% when stretched, so d ln m/d ln V is 2.20.", "The remaining notes are on the crystal's structure and ground state.", "The magnetic order is undecided, since the lowest states are too close to rank with confidence."]}, "run_times": {"this_property": ["r²SCAN relaxation in a fixed cell, 7 runs (20 atoms, 300 k-points, spin-polarised): from 4.3 min (3 steps) to 10 min (5 steps) on 16 vCPUs (AMD EPYC), summing to 44 min."]}}